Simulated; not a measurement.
{"formula": "CoRuRh2", "space_group": "P4/mmm", "property": "electric field gradients and quadrupole couplings", "method": {"name": "r²SCAN", "program": "dft", "known_error": "In our tests on 74 crystals, none a known magnet or with a U, 83 quadrupole couplings lay typically 10% from the measured ones, but small ones can be far off, and in four salts with nearly degenerate d orbitals Fe's Mössbauer splittings were mostly 1.6 to 3 times too large."}, "notes": ["The gradients are for atoms at rest. Vzz is the tensor's principal value of largest size. A coupling is the size of eQVzz/h, for the isotope's tabulated quadrupole moment Q (Stone, IAEA, INDC(NDS)-0833, 2021).", "The gradients are those of the magnetic state, whose order, uneven filling of the orbitals or slight distortion can give a site a gradient or an asymmetry that the structure's symmetry forbids. Where it makes a site's atoms differ, the largest is given. An NQR line leaves out the hyperfine field of that order, which would split it.", "The remaining notes are on the crystal's structure and ground state.", "r²SCAN puts the magnetic metals Cr, Fe and Co too low in energy beside many of their compounds, so one that has been made can seem unstable, most of all where that element is among its competing phases.", "r²SCAN can give a metal moments that are too large, or that the real one lacks, and can choose the wrong order."], "caution": "Some of these results are doubtful; see the notes after them.", "values": {"sites": {"Co": {"Vzz_1e21_V_per_m2": 2.76, "asymmetry": 0.0, "Vzz_axis": "along c", "isotope": "59Co", "quadrupole_coupling_size_MHz": 28.0, "highest_NQR_line_MHz": 6.0}, "Ru": {"Vzz_1e21_V_per_m2": -1.92, "asymmetry": 0.0, "isotope": "101Ru", "quadrupole_coupling_size_MHz": 21.3, "highest_NQR_line_MHz": 6.4}, "Rh": {"Vzz_1e21_V_per_m2": 1.7, "asymmetry": 0.0}}}, "structure": {"cell": {"a": 2.676, "c": 7.341}, "sites": [["Co", "1a", 0, 0, 0], ["Ru", "1b", 0, 0, 0.5], ["Rh", "2h", 0.5, 0.5, 0.244]], "relaxed_in": "r²SCAN", "starting_structure": "a calculated one from the Alexandria database"}, "ground_state": {"method": "r²SCAN", "program": "dft", "energy_above_hull_meV_per_atom": 67, "magnetic_order": "ferromagnetic"}, "notes_on_the_results": {"notes": ["By Löwdin's projections, Co's d orbitals hold 7.57 electrons, and dxy + dx²−y² − (dxz + dyz)/2 − dz² is +0.11, with z along the axis of Vzz. These counts move charge from anions to cations, so they compare only between sites with like neighbours, and to about 0.03 electron. A positive imbalance makes Vzz more positive, but uneven p orbitals, which aren't counted, often outweigh it.", "At Ru and Rh, a coarser mesh of k-points may change the gradient by up to a quarter, or by 0.04 × 10²¹ V/m² where it is small."]}, "run_times": {"this_property": ["r²SCAN single point with electric field gradients, 2 runs (4 atoms, spin-polarised): 65 s (19,220 k-points) and 72 s (7,200 k-points) on 16 vCPUs.", "r²SCAN single point (4 atoms, 3,888 k-points, spin-polarised): 3.7 min on 4 vCPUs (Intel Xeon).", "Together these used 51 vCPU-minutes."]}}